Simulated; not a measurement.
{"formula": "Ga2SnGeS6", "space_group": "Fdd2", "property": "relaxed structure and ground state", "method": {"name": "PBEsol", "program": "VASP 6.6.1", "in_general": "The crystal is relaxed with density functional theory in VASP, a plane-wave PAW code, using PBEsol, a GGA functional, with spin. DFT starts from a learned potential's guess (PET-MAD or PET-OMat) where that lies near the starting structure, and from the starting structure too where the guess goes far. A few collinear magnetic orders are tried wherever a moment survives, and the relaxation keeps the starting symmetry unless such an order lowers it. All this is at 0 K, for perfectly ordered crystals, without zero-point energy, spin–orbit coupling, a Hubbard U or long-range dispersion forces. VASP gives the energies, forces and stresses, and our own optimiser moves the atoms and the cell, with the stress corrected for the finite cutoff."}, "values": {"volume_Å3_per_atom": 23.48, "density_g_per_cm3": 3.7, "formation_energy_eV_per_atom": -0.504, "band_gap_eV": 1.18, "least_direct_gap_eV": 1.21, "magnetic_order": "none"}, "structure": {"cell": {"a": 7.18, "b": 44.633, "c": 11.723}, "sites": [["Ga", "16b", 0.0111, 0.184, 0], ["Ga", "16b", 0.0278, 0.134, 0.2292], ["Sn", "16b", 0.04, 0.3263, 0.0977], ["Ge", "8a", 0, 0, 0.312], ["Ge", "8a", 0, 0, 0.8007], ["S", "16b", -0.0034, 0.0407, 0.2045], ["S", "16b", 0.0143, 0.3706, 0.9213], ["S", "16b", -0.0015, 0.1434, 0.8906], ["S", "16b", 0.008, 0.2551, 0.1755], ["S", "16b", 0.0188, 0.0396, 0.6844], ["S", "16b", 0.0942, 0.182, 0.1856]], "relaxed_in": "PBEsol", "starting_structure": "a calculated one from the Materials Project", "before_relaxation": {"space_group": "Fdd2", "cell": {"a": 7.259, "b": 45.747, "c": 12.06}, "sites": [["Ga", "16b", 0.0099, 0.183, 0], ["Ga", "16b", 0.0344, 0.1339, 0.2278], ["Sn", "16b", 0.0325, 0.3236, 0.0823], ["Ge", "8a", 0, 0, 0.3041], ["Ge", "8a", 0, 0, 0.7956], ["S", "16b", 0.0023, 0.0402, 0.2004], ["S", "16b", 0.0024, 0.3684, 0.9187], ["S", "16b", 0.0046, 0.1435, 0.8942], ["S", "16b", 0.0065, 0.2548, 0.1655], ["S", "16b", 0.0135, 0.0392, 0.6837], ["S", "16b", 0.0911, 0.1813, 0.1804]]}}, "notes_on_the_results": {"notes": ["Relaxed Ga₂SnGeS₆: space group Fdd2, 40 atoms in the primitive cell, 23.48 Å³ per atom, 3.70 g/cm³", "Neighbours: Ga1 and Ga2 have 4 S at 2.22 to 2.33 Å [GaS₄ tetrahedron, angles 97 to 122°]. Sn has 7 S at 2.85 to 3.39 Å [1 more S at 3.70 Å]. Ge1 and Ge2 have 4 S at 2.21 to 2.29 Å [GeS₄ tetrahedron, angles 100 to 121°]. S1 and S5 have 1 Ge at 2.21 to 2.24 Å, 1 Ga at 2.27 to 2.33 Å (Ge–S–Ga 99 to 105°) and 1 Sn at 2.87 to 3.10 Å. S2 has 2 Ga at 2.28 Å (101° apart) and 2 Sn at 2.87 and 3.21 Å. S3 has 2 Ga at 2.22 and 2.25 Å (102° apart) and 1 Sn at 3.39 Å. S4 has 2 Ge at 2.28 and 2.29 Å (104° apart) and 1 Sn at 3.32 Å. S6 has 2 Ga at 2.26 Å (101° apart) and 1 Sn at 2.85 Å. The shortest Ga–Sn distance is 3.45 Å, Ga–Ge 3.46 Å, Ga–Ga 3.47 Å, Ge–Ge 3.59 Å and Sn–Ge 3.77 Å.", "DFT ends in this structure both from the starting structure and from a learned potential's guess.", "Formation energy: −0.504 eV per atom, from α-Ga (space group Cmce), white Sn (space group I4_1/amd; PBEsol puts this form 30 meV per atom lower than grey Sn), Ge (space group Fd-3m) and orthorhombic S₈ (space group Fddd).", "Magnetism: no moments survive from a start with parallel spins.", "Band gap (PBEsol): 1.18 eV, indirect, from a point near k = (0.29, 0, 0) to Γ. At their nearest, the two edges' k-points lie 0.25 Å⁻¹ apart. The least direct gap is 1.21 eV, at Γ. Here k is in the reciprocal axes of the conventional cell."]}, "run_times": {"this_calculation": ["The learned potential PET-MAD, first guess at the structure, which DFT may not use (40 atoms): 12 s on 4 vCPUs (Intel Xeon).", "VASP, PBEsol single point, 3 runs (40 atoms): from 3.0 min (9 k-points, spin-polarised, light settings) to 7.5 min (35 k-points) on 32 vCPUs, summing to 14 min.", "The learned potential PET-OMat, finite-difference Hessian to precondition DFT's relaxation, 2 runs (40 atoms): 15 to 16 s each on 4 vCPUs (AMD EPYC).", "VASP, PBEsol relaxation, 2 runs (40 atoms, 9 k-points): 12 min (5 steps) and 13 min (4 steps) on 32 vCPUs.", "VASP, PBEsol single point with band energies (40 atoms, 15 k-points, bands at 61 k-points): 36 min on 32 vCPUs (Intel Xeon).", "Together these used 40 vCPU-hours."]}}